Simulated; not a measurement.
{"series": "Guests put into the same voids of amorphous Ni₆₀Nb₄₀, in which only the guest changes", "guest": "Al", "host": "amorphous Ni₆₀Nb₄₀", "what": "One extra Al atom, put in turn into each cell's roomiest void and the roomiest that lies 4.5 Å or more from that, and the lowest way that was found out of the place in which it comes to rest. That can be the site of a host atom, which it has pushed away. These are single hops, often uphill or with neighbours moving too, and not a path across the film.", "method": "Plane-wave PAW DFT in our DFT code, in neutral cells at the host's own lattice, with a Gaussian smearing of 0.1 eV and no vibrational terms. r²SCAN relaxed the atoms to about 0.025 eV/Å, and ran climbing-image elastic bands to 0.06, at the one k-point (¼, ¼, ¼) and without the program's default test that a top has only one unstable direction. Its energies are single points with a search for lower electronic states, on a shifted 2×2×2 mesh, with a smooth cutoff centred on 510 eV, and are extrapolated to no smearing. PBEsol and RPBE have the same structures, scaled to the host's volume in that functional, with no relaxation or search of their own, so a very low barrier can come out negative. They start from r²SCAN's state, or for a foreign guest from V to Ni afresh, with a moment on it.", "search": "The learned potential PET-MAD-S 1.6 let the guest fall, up to six times, to any lower state that it found within 2 Å or behind a barrier under 0.3 eV. It then pulled it in up to 16 directions until it rested in a well 2 Å or more away, and relaxed up to six of those paths. r²SCAN ran up to four of the lowest. From r²SCAN's start, another learned potential then made bands to up to 32 points around the guest, and r²SCAN ran up to three of the lowest. Where r²SCAN met a lower start, both searches proposed again from there, for up to six rounds in all. r²SCAN's lowest band from the last start that moves the guest 1.8 Å or more is given, with any that ends in a well preferred. In 1 of the voids a like guest's result pointed to a much lower path or site, so its path, or its whole structure with this guest in its place, was tried too, with more rounds from any lower start. ", "definitions": "The solution energy is the cell's with the guest, less the host's and that of an atom of the guest's element. Where the host relaxed to a lower state once the guest was taken out, that state is the reference (host_settled_by_eV). The barrier is the path's top over its start, and the top over the element is the sum of those two. Any settling of the glass along the path counts in its top and end. An element's reference is its crystal, relaxed in each functional: face-centred cubic Al. A rate is (kT/h) exp(−barrier/kT), with that prefactor assumed, for a guest that is already at the start. It ignores the hop back, and so is no rate of diffusion. Neighbours lie within 0.45 Å of the sum of the two covalent radii. Charges and volumes are Bader's, and are null where the program warned of unstable basins at or beside the guest, and for Be, whose charges proved erratic. Moments are Hirshfeld's, and in a host that is otherwise no magnet a small one on the cell alone may be an artefact. atoms_near lists those within 3.6 Å of the guest, by their x, y and z from it in Å. band is at the one k-point, and gives each image's distance of the guest from its start in Å, and its energy in eV. Of the other bands, an unfinished one was usually stopped as too high, so its top is no saddle, and one to no well ends under 0.05 eV below its top. band's_warnings are the program's own codes. estimated_change_at_a_relaxed_volume_eV comes from the pressures and the bulk modulus, and isn't included in any value.", "lab_check": "This missed its check. In 16 scored cases in glasses of metals alone, the main method's mean barrier was on average 48% from the measured activation energy of diffusion (Hahn et al., 1987; Dörner and Mehrer, 1991; Sharma et al., 1994; Faupel et al., 2003; Rigoni et al., 2024), and too low in all, where our mark was 20%. So these single hops' barriers and rates shouldn't be taken for those of long-range diffusion. Changes between guests in one glass were off by a mean of 0.18 eV, or 65% of their measured size, and 8 of the 8 over 0.3 eV had the right sign. Ag's mean barrier in CuZr was 32% over a doubtful measurement that we had set aside beforehand. No solution energy was checked.", "known_errors": "Sites differ, so in nitrides and carbides a case's mean solution energy has a standard error of about 0.24 eV (34% of its typical size), and its mean barrier one of 0.23 eV (18%). In other hosts those are 0.16 eV (26%) and 0.18 eV (16%). A missed path leaves a barrier too high, and a missed site leaves a solution energy too high and usually its barrier too low. A settling of the glass that no run exposed counts as binding, and leaves a solution energy too low. The later rounds of the search lowered the first round's top by over 0.1 eV in 161 of 791 voids. In 5% of hops the motion across the top is chiefly the host's, so the barrier of the guest's own step may differ. In 15 cases, a search twice as hard from another seed moved 90 solution energies by a mean of 0.24 eV (31% of their mean size): 22 down and 14 up by over 0.1 eV, and at worst by 2.0. It moved 88 barriers by a mean of 0.29 eV (22% of their mean size): 22 down and 24 up by over 0.1 eV, and at worst by 2.5. It moved those 15 cases' mean barriers by a mean of 0.16 eV (12% of their mean size). Going from the one k-point to the mesh moved 1309 barriers of voids and vacancies by a mean of 0.05 eV (5% of their mean size), and a 3×3×3 mesh then moved 16 voids' barriers by a mean of 0.02 eV (1% of their mean size). VASP's r²SCAN, on the same structures, differed from 23 barriers by a mean of 0.005 eV (0.5% of their mean size). The test of a top's order left 13 voids' barriers unchanged, 12 of them in metallic glasses. Three more, in trial cells of nitrides, gave no comparison, as the repeat found a lower start. No larger cell was tried.", "the_host": {"cells": "3 periodic cells with no surface, chosen from four or five for a low energy and no strong Bragg peak, though so small a cell can be partly ordered or demixed. Learned potentials quenched them from the melt (NEP89, under 1 GPa, at about 1, 2 and 6 K/ps). The learned PET-MAD-S 1.6 annealed each briefly and kept whichever of 580 or more local disturbances, swaps of unlike atoms among them, lowered it, and r²SCAN relaxed it to about zero stress. Such a glass can still settle further, and a deposited film can be more porous, less pure or crystalline.", "atoms_in_a_cell": {"Nb": 40, "Ni": 60}, "in_r²SCAN_without_spin": {"density_g_cm3": 8.9, "one_cell's_rough_bulk_modulus_GPa": 210, "states_at_the_Fermi_level_per_eV_and_atom": 0.9, "mean_Bader_charges_e": {"Nb": 0.94, "Ni": -0.62}}}, "over_the_voids": {"solution_energy_eV": {"count": 6, "mean": {"PBEsol": -0.48, "RPBE": -0.5}, "r²SCAN's_range": [-1.39, 0.12], "r²SCAN's_standard_error": 0.26, "methods'_agreement_beyond_0.05_eV": {"on_each_member's_sign": {"agree": 3, "disagree": 1, "too_close_to_tell": 2}, "on_each_pair's_order": {"agree": 12, "disagree": 0, "too_close_to_tell": 3}}}, "barrier_eV": {"count": 6, "mean": {"r²SCAN": 1.68, "PBEsol": 1.7, "RPBE": 1.57}, "r²SCAN's_range": [2.33], "r²SCAN's_standard_error": 0.19, "methods'_agreement_beyond_0.05_eV": {"on_each_member's_sign": {"agree": 6, "disagree": 0}, "on_each_pair's_order": {"agree": 14, "disagree": 1}}}, "top_over_the_element_eV": {"count": 6, "mean": {"PBEsol": 1.22, "RPBE": 1.07}, "r²SCAN's_range": [2.25], "r²SCAN's_standard_error": 0.27, "methods'_agreement_beyond_0.05_eV": {"on_each_member's_sign": {"agree": 6, "disagree": 0}, "on_each_pair's_order": {"agree": 14, "disagree": 0, "too_close_to_tell": 1}}}}, "voids": [{"cell": 1, "took_the_site_of_a_host_atom": "Ni", "doubts": ["Some of these results are doubtful; see the notes after them."], "solution_energy_eV": {"PBEsol": 0.1, "RPBE": -0.01}, "barrier_eV": {"PBEsol": 1.21}, "top_over_the_element_eV": {"PBEsol": 1.31, "RPBE": 1.1}, "end_over_start_eV": {"PBEsol": 0.56, "RPBE": 0.46}, "log10_of_the_hop's_rate_per_s": {"100 °C": {"r²SCAN": -2.8, "PBEsol": -3.5, "RPBE": -2.1, "spread": 1.4}, "400 °C": {"r²SCAN": 4.4, "PBEsol": 4.1, "RPBE": 4.8, "spread": 0.7}}, "in_r²SCAN": {"start's_distance_from_the_void_Å": 1.5, "at_the_start": {"neighbours": {"Nb": {"count": 8, "shortest_Å": 2.69, "mean_Å": 2.88}, "Ni": {"count": 4, "shortest_Å": 2.46, "mean_Å": 2.55}}, "charge_e": 1.11, "volume_Å³": 9.3, "moment_μB": 0.0}, "host_atoms_displaced_over_1_Å_at_the_start": {"Nb": 1, "Ni": 5}, "rise_in_the_cell's_pressure_on_insertion_GPa": 2.47, "estimated_change_at_a_relaxed_volume_eV": {"solution_energy": -0.12, "barrier": -0.05}, "at_the_top": {"neighbours": {"Nb": {"count": 6, "shortest_Å": 2.63, "mean_Å": 2.83}, "Ni": {"count": 6, "shortest_Å": 2.27, "mean_Å": 2.49}}, "charge_e": 1.54, "volume_Å³": 6.9, "moment_μB": 0.0}, "moving_most_across_the_top": "Ni, 2.7 Å from the guest", "at_the_end": {"neighbours": {"Nb": {"count": 4, "shortest_Å": 2.58, "mean_Å": 2.66}, "Ni": {"count": 6, "shortest_Å": 2.22, "mean_Å": 2.39}}, "charge_e": 1.62, "volume_Å³": 6.2, "moment_μB": 0.0}, "jump_Å": 2.68, "neighbours_left_behind": 7, "other_atoms_that_moved_over_1_Å": ["Ni 2.7", "Ni 2.6", "Ni 2.3"], "band": [[0.0, 0.0], [0.2, 0.27], [0.5, 0.45], [0.6, 0.78], [0.6, 1.24], [0.6, 1.17], [0.8, 1.12], [1.2, 0.82], [1.6, 1.01], [2.1, 1.12], [2.7, 0.59]], "other_bands'_tops_eV": ["1.24", "2.41 (unfinished)", "2.68 (unfinished)", "2.73 (unfinished)"], "moved_with_spin": false, "rise_in_the_cell's_pressure_from_start_to_top_GPa": 0.47}, "notes_on_the_results": {"doubts": ["The motion across the top is chiefly that of other atoms, so the barrier of the hopping atom's own step may differ."]}}, {"cell": 1, "solution_energy_eV": {"r²SCAN": -1.39, "PBEsol": -1.25}, "barrier_eV": {"r²SCAN": 2.14, "PBEsol": 2.13, "RPBE": 1.88}, "top_over_the_element_eV": {"r²SCAN": 0.75, "PBEsol": 0.87, "RPBE": 0.73}, "end_over_start_eV": {"r²SCAN": 1.97, "PBEsol": 1.95, "RPBE": 1.69}, "log10_of_the_hop's_rate_per_s": {"100 °C": {"r²SCAN": -16.1, "PBEsol": -15.8, "RPBE": -12.6, "spread": 3.5}, "400 °C": {"r²SCAN": -2.9, "PBEsol": -2.8, "RPBE": -1.0, "spread": 1.9}}, "in_r²SCAN": {"start's_distance_from_the_void_Å": 0.4, "at_the_start": {"neighbours": {"Nb": {"count": 4, "shortest_Å": 2.76, "mean_Å": 2.83}, "Ni": {"count": 6, "shortest_Å": 2.24, "mean_Å": 2.34}}, "charge_e": 1.85, "volume_Å³": 5.5, "moment_μB": 0.0, "atoms_near": "Ni 0.08 -2.14 0.65; Ni -1.36 0.99 1.51; Ni 1.58 0.78 -1.45; Ni -0.93 0.43 -2.11; Ni 1.22 1.65 1.17; Ni 0.42 -1.70 -1.82; Nb -2.41 -1.24 -0.53; Nb -0.15 2.70 -0.73; Nb 2.53 -1.32 -0.13; Nb 1.24 -0.70 2.55; Nb -2.72 1.86 -0.59; Nb -1.87 -1.42 2.43"}, "host_atoms_displaced_over_1_Å_at_the_start": {}, "rise_in_the_cell's_pressure_on_insertion_GPa": 2.0, "estimated_change_at_a_relaxed_volume_eV": {"solution_energy": -0.08, "barrier": -0.07}, "at_the_top": {"neighbours": {"Nb": {"count": 5, "shortest_Å": 2.66, "mean_Å": 2.98}, "Ni": {"count": 5, "shortest_Å": 2.25, "mean_Å": 2.47}}, "charge_e": 1.28, "volume_Å³": 8.6, "moment_μB": 0.0}, "moving_most_across_the_top": "the guest", "at_the_end": {"neighbours": {"Nb": {"count": 4, "shortest_Å": 2.63, "mean_Å": 2.81}, "Ni": {"count": 7, "shortest_Å": 2.29, "mean_Å": 2.48}}, "charge_e": 1.47, "volume_Å³": 7.2, "moment_μB": 0.0}, "jump_Å": 2.07, "neighbours_left_behind": 5, "other_atoms_that_moved_over_1_Å": ["Nb 1.9", "Ni 1.3"], "band": [[0.0, 0.0], [0.1, 0.05], [0.2, 0.2], [0.4, 0.71], [0.6, 1.14], [0.9, 1.53], [1.2, 1.95], [1.4, 2.07], [1.6, 2.07], [1.9, 2.02], [2.1, 1.96]], "other_bands'_tops_eV": ["2.12", "2.12", "2.12", "1.96 (to no well)", "2.63 (unfinished)"], "moved_with_spin": false, "rise_in_the_cell's_pressure_from_start_to_top_GPa": 0.71}}, {"cell": 2, "took_the_site_of_a_host_atom": "Nb", "solution_energy_eV": {"r²SCAN": 0.12, "PBEsol": 0.17, "RPBE": 0.03}, "barrier_eV": {"r²SCAN": 1.31, "PBEsol": 1.35, "RPBE": 1.31}, "top_over_the_element_eV": {"r²SCAN": 1.43, "PBEsol": 1.52, "RPBE": 1.34}, "end_over_start_eV": {"r²SCAN": 0.52, "PBEsol": 0.48, "RPBE": 0.48}, "log10_of_the_hop's_rate_per_s": {"100 °C": {"r²SCAN": -4.7, "PBEsol": -5.4, "RPBE": -4.8, "spread": 0.7}, "400 °C": {"r²SCAN": 3.4, "PBEsol": 3.0, "RPBE": 3.3, "spread": 0.4}}, "in_r²SCAN": {"start's_distance_from_the_void_Å": 1.5, "at_the_start": {"neighbours": {"Nb": {"count": 6, "shortest_Å": 2.66, "mean_Å": 2.76}, "Ni": {"count": 6, "shortest_Å": 2.42, "mean_Å": 2.63}}, "charge_e": 1.04, "volume_Å³": 9.2, "moment_μB": 0.0}, "host_atoms_displaced_over_1_Å_at_the_start": {"Nb": 1, "Ni": 1}, "rise_in_the_cell's_pressure_on_insertion_GPa": 2.33, "estimated_change_at_a_relaxed_volume_eV": {"solution_energy": -0.11, "barrier": -0.06}, "at_the_top": {"neighbours": {"Nb": {"count": 5, "shortest_Å": 2.56, "mean_Å": 2.77}, "Ni": {"count": 4, "shortest_Å": 2.26, "mean_Å": 2.44}}, "charge_e": 1.37, "volume_Å³": 8.3, "moment_μB": 0.0, "atoms_near": "Ni -1.73 0.30 -1.42; Ni -1.93 -0.35 1.18; Ni 2.15 -0.94 0.81; Nb 1.51 1.63 1.27; Nb 1.03 -1.99 -1.35; Ni 2.45 0.56 -1.00; Nb 0.51 0.89 -2.65; Nb 0.47 -0.59 2.79; Nb -1.85 2.27 0.25; Ni -2.30 -1.95 -0.64; Ni -1.08 1.43 2.68; Ni -0.99 -1.51 -2.71; Nb 1.21 3.15 -0.87; Nb -1.35 -2.85 1.64"}, "moving_most_across_the_top": "the guest", "at_the_end": {"neighbours": {"Nb": {"count": 5, "shortest_Å": 2.52, "mean_Å": 2.86}, "Ni": {"count": 6, "shortest_Å": 2.35, "mean_Å": 2.49}}, "charge_e": 1.65, "volume_Å³": 6.7, "moment_μB": 0.0}, "jump_Å": 2.65, "neighbours_left_behind": 6, "other_atoms_that_moved_over_1_Å": ["Nb 2.0", "Nb 1.8", "Ni 1.7", "Ni 1.4"], "band": [[0.0, 0.0], [0.1, 0.26], [0.2, 0.54], [0.3, 0.76], [0.7, 1.08], [1.0, 1.24], [1.5, 1.16], [1.9, 0.93], [2.4, 0.57], [2.6, 0.43]], "other_bands'_tops_eV": ["1.24", "1.65", "1.88", "1.76 (unfinished)"], "moved_with_spin": false, "rise_in_the_cell's_pressure_from_start_to_top_GPa": 0.57}}, {"cell": 2, "took_the_site_of_a_host_atom": "Ni", "solution_energy_eV": {"r²SCAN": -0.08, "PBEsol": -0.01, "RPBE": -0.08}, "barrier_eV": {"r²SCAN": 2.33, "PBEsol": 2.36, "RPBE": 2.14}, "top_over_the_element_eV": {"r²SCAN": 2.25, "PBEsol": 2.35, "RPBE": 2.06}, "end_over_start_eV": {"r²SCAN": 2.13, "PBEsol": 2.19, "RPBE": 1.88}, "log10_of_the_hop's_rate_per_s": {"100 °C": {"r²SCAN": -18.6, "PBEsol": -19.0, "RPBE": -16.0, "spread": 3.0}, "400 °C": {"r²SCAN": -4.3, "PBEsol": -4.5, "RPBE": -2.8, "spread": 1.7}}, "in_r²SCAN": {"start's_distance_from_the_void_Å": 3.1, "at_the_start": {"neighbours": {"Nb": {"count": 5, "shortest_Å": 2.75, "mean_Å": 2.85}, "Ni": {"count": 7, "shortest_Å": 2.35, "mean_Å": 2.47}}, "charge_e": 1.69, "volume_Å³": 6.5, "moment_μB": 0.0, "atoms_near": "Ni 1.40 1.61 -0.98; Ni -0.15 2.24 0.84; Ni 1.48 -0.89 -1.73; Ni -1.25 0.29 2.09; Ni 0.55 -2.45 -0.10; Ni 0.59 -1.38 2.04; Ni -0.92 1.84 -1.57; Nb -1.88 -1.86 0.75; Nb -1.15 -1.71 -1.92; Nb 2.72 -0.71 0.37; Nb -2.48 1.46 0.06; Nb 1.31 1.02 2.46; Ni -0.17 0.21 -2.96; Ni -3.21 -0.55 -1.29"}, "host_atoms_displaced_over_1_Å_at_the_start": {"Ni": 2}, "rise_in_the_cell's_pressure_on_insertion_GPa": 2.36, "estimated_change_at_a_relaxed_volume_eV": {"solution_energy": -0.11, "barrier": -0.1}, "at_the_top": {"neighbours": {"Nb": {"count": 5, "shortest_Å": 2.72, "mean_Å": 2.95}, "Ni": {"count": 5, "shortest_Å": 2.26, "mean_Å": 2.48}}, "charge_e": 1.54, "volume_Å³": 8.0, "moment_μB": 0.0, "atoms_near": "Ni 1.24 0.39 -1.85; Ni -1.22 -0.87 1.78; Ni -1.17 0.99 -1.98; Ni 0.17 1.76 1.80; Nb -2.67 -0.09 -0.55; Nb 1.66 -0.26 2.20; Ni 0.60 -2.36 1.39; Nb 2.25 1.96 0.10; Nb 2.46 -1.69 -0.36; Ni 0.34 2.69 -1.41; Nb -1.85 2.72 0.00; Nb -1.68 -2.88 0.13; Nb -2.22 1.24 2.26; Ni 1.22 -1.92 -2.62; Ni -0.82 -0.84 -3.27"}, "moving_most_across_the_top": "the guest", "at_the_end": {"neighbours": {"Nb": {"count": 5, "shortest_Å": 2.71, "mean_Å": 2.73}, "Ni": {"count": 6, "shortest_Å": 2.36, "mean_Å": 2.52}}, "charge_e": 1.26, "volume_Å³": 8.4, "moment_μB": 0.0}, "jump_Å": 2.42, "neighbours_left_behind": 6, "other_atoms_that_moved_over_1_Å": ["Ni 2.6", "Ni 1.5"], "band": [[0.0, 0.0], [0.0, 0.01], [0.1, 0.19], [0.1, 0.6], [0.3, 1.32], [0.4, 2.03], [0.7, 2.17], [1.4, 2.31], [1.9, 2.29], [2.2, 2.24], [2.4, 2.13]], "other_bands'_tops_eV": ["2.62 (unfinished)", "2.90 (unfinished)", "3.08 (unfinished)", "3.14 (unfinished)", "2.91 (unfinished)"], "moved_with_spin": false, "rise_in_the_cell's_pressure_from_start_to_top_GPa": 0.92}}, {"cell": 3, "took_the_site_of_a_host_atom": "Ni", "solution_energy_eV": {"PBEsol": -0.95, "RPBE": -0.91}, "barrier_eV": {"PBEsol": 1.33, "RPBE": 1.22}, "top_over_the_element_eV": {"PBEsol": 0.39, "RPBE": 0.31}, "end_over_start_eV": {"PBEsol": 0.37, "RPBE": 0.3}, "log10_of_the_hop's_rate_per_s": {"100 °C": {"r²SCAN": -6.5, "PBEsol": -5.1, "RPBE": -3.6, "spread": 2.9}, "400 °C": {"r²SCAN": 2.4, "PBEsol": 3.2, "RPBE": 4.0, "spread": 1.6}}, "in_r²SCAN": {"start's_distance_from_the_void_Å": 2.5, "at_the_start": {"neighbours": {"Nb": {"count": 4, "shortest_Å": 2.7, "mean_Å": 2.84}, "Ni": {"count": 6, "shortest_Å": 2.25, "mean_Å": 2.37}}, "charge_e": 1.62, "volume_Å³": 6.8, "moment_μB": 0.0}, "host_atoms_displaced_over_1_Å_at_the_start": {"Ni": 1}, "rise_in_the_cell's_pressure_on_insertion_GPa": 2.08, "estimated_change_at_a_relaxed_volume_eV": {"solution_energy": -0.09, "barrier": -0.05}, "at_the_top": {"neighbours": {"Nb": {"count": 4, "shortest_Å": 2.81, "mean_Å": 2.92}, "Ni": {"count": 7, "shortest_Å": 2.37, "mean_Å": 2.59}}, "charge_e": 1.47, "volume_Å³": 8.4, "moment_μB": 0.0}, "moving_most_across_the_top": "Nb, 2.9 Å from the guest", "at_the_end": {"neighbours": {"Nb": {"count": 5, "shortest_Å": 2.85, "mean_Å": 3.08}, "Ni": {"count": 6, "shortest_Å": 2.39, "mean_Å": 2.56}}, "charge_e": 1.54, "volume_Å³": 8.4, "moment_μB": 0.0}, "jump_Å": 2.54, "neighbours_left_behind": 6, "other_atoms_that_moved_over_1_Å": ["Ni 2.9", "Nb 2.6", "Ni 1.9", "Ni 1.8"], "band": [[0.0, 0.0], [0.2, 0.27], [0.5, 0.85], [0.8, 1.29], [1.2, 1.47], [1.5, 1.2], [1.8, 0.99], [1.9, 0.96], [2.0, 0.93], [2.2, 0.77], [2.5, 0.57]], "other_bands'_tops_eV": ["1.62 (unfinished)", "2.17 (unfinished)", "2.23 (unfinished)", "2.23 (unfinished)", "2.55 (unfinished)"], "moved_with_spin": false, "rise_in_the_cell's_pressure_from_start_to_top_GPa": 0.52}}, {"cell": 3, "took_the_site_of_a_host_atom": "Ni", "solution_energy_eV": {"r²SCAN": -1.01, "PBEsol": -0.91, "RPBE": -0.86}, "barrier_eV": {"r²SCAN": 1.72, "PBEsol": 1.79, "RPBE": 1.73}, "top_over_the_element_eV": {"r²SCAN": 0.71, "PBEsol": 0.88, "RPBE": 0.87}, "end_over_start_eV": {"r²SCAN": 0.97, "PBEsol": 1.09, "RPBE": 0.97}, "log10_of_the_hop's_rate_per_s": {"100 °C": {"r²SCAN": -10.3, "PBEsol": -11.3, "RPBE": -10.5, "spread": 1.0}, "400 °C": {"r²SCAN": 0.3, "PBEsol": -0.2, "RPBE": 0.2, "spread": 0.5}}, "in_r²SCAN": {"start's_distance_from_the_void_Å": 1.9, "at_the_start": {"neighbours": {"Nb": {"count": 6, "shortest_Å": 2.68, "mean_Å": 2.91}, "Ni": {"count": 5, "shortest_Å": 2.4, "mean_Å": 2.51}}, "charge_e": 1.29, "volume_Å³": 8.6, "moment_μB": 0.0}, "host_atoms_displaced_over_1_Å_at_the_start": {"Ni": 2}, "rise_in_the_cell's_pressure_on_insertion_GPa": 2.14, "estimated_change_at_a_relaxed_volume_eV": {"solution_energy": -0.09, "barrier": -0.08}, "at_the_top": {"neighbours": {"Nb": {"count": 6, "shortest_Å": 2.68, "mean_Å": 3.02}, "Ni": {"count": 4, "shortest_Å": 2.32, "mean_Å": 2.44}}, "charge_e": 1.57, "volume_Å³": 8.1, "moment_μB": 0.0}, "moving_most_across_the_top": "the guest", "at_the_end": {"neighbours": {"Nb": {"count": 6, "shortest_Å": 2.68, "mean_Å": 2.84}, "Ni": {"count": 5, "shortest_Å": 2.25, "mean_Å": 2.49}}, "charge_e": 1.38, "volume_Å³": 7.9, "moment_μB": 0.0}, "jump_Å": 2.73, "neighbours_left_behind": 6, "other_atoms_that_moved_over_1_Å": ["Ni 2.1", "Ni 1.7", "Ni 1.3", "Ni 1.3"], "band": [[0.0, 0.0], [0.0, 0.2], [0.2, 0.78], [0.7, 1.55], [1.1, 1.71], [1.6, 1.75], [1.9, 1.62], [2.3, 1.38], [2.6, 1.15], [2.7, 1.04], [2.7, 0.92]], "other_bands'_tops_eV": ["1.90", "2.39 (unfinished)", "2.77 (unfinished)", "2.93 (unfinished)"], "moved_with_spin": false, "rise_in_the_cell's_pressure_from_start_to_top_GPa": 0.79}}], "run_times": ["a search for paths on the learned potential PET-MAD-S 1.6 (101 atoms): 3,731 s on 16 vCPUs (AMD EPYC).", "r²SCAN relaxations and elastic bands in our DFT code, for a guest in a void, 12 runs (101 atoms): 45 to 81 s each on one H200.", "searches for saddles and their ends with a learned potential, and not DFT, 7 runs (101 atoms): 105 to 183 s each on one shared H100.", "r²SCAN relaxations and elastic bands in our DFT code, for a guest in a void, 3 runs (101 atoms): 39 to 77 s each on one H100.", "a search for paths on the learned potential PET-MAD-S 1.6 (101 atoms): 2,799 s on 4 vCPUs (AMD EPYC 9755).", "searches for lower electronic states, and single points in r²SCAN, PBEsol and RPBE, in our DFT code (101 atoms): 109 s on one H100.", "searches for lower electronic states, and single points in r²SCAN, PBEsol and RPBE, in our DFT code, 8 runs (100 to 101 atoms): 40 to 128 s each on one H200.", "r²SCAN relaxation of an element's crystal in our DFT code (1 atoms): 6 s on 8 vCPUs (AMD EPYC).", "PBEsol relaxation of an element's crystal in our DFT code (1 atoms): 5 s on 8 vCPUs (AMD EPYC).", "RPBE relaxation of an element's crystal in our DFT code (1 atoms): 6 s on 8 vCPUs (AMD EPYC)."]}